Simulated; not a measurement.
{"formula": "MgFeSi2O6", "space_group": "C2/c", "property": "relaxed structure and formation energy", "method": {"name": "r²SCAN+U (U = 2.5 eV on Fe)", "program": "dft", "known_error": "On oxides and halides with a U in our tests, it missed measured formation enthalpies by 0.03 eV per atom and volumes by 1% on average. Its competing phases and elements may have used any of our builds. Put on one zero, their energies agreed within 0.13 meV per atom in nine of ten, but about one magnetic run in fifty ended in another state."}, "notes": ["The hull is built from a list of measured and predicted phases of these elements, in the same method. Most of those were relaxed by a learned potential and then loosely by DFT, which in a few left the potential's cell as it was.", "The energies of the metals with a U, and of O₂, F₂ and Cl₂, each have a shift that is fitted to measured formation enthalpies.", "A label such as O1 counts that element's sites, in the structure's order.", "The formation energy is relative to hcp Mg, Fe's fitted energy, diamond Si and O₂'s fitted energy.", "Its gap is called direct or indirect in the zone of the magnetic cell, which is twice as large as the crystal's primitive cell and folds its bands.", "In our tests on oxides, the gap in r²SCAN with a U missed measured ones by 0.5 eV on average, and was about as often too wide as too narrow.", "r²SCAN+U can choose the wrong magnetic order, or give one to a crystal that really has none."], "caution": "Some of these results are doubtful; see the notes after them.", "values": {"formation_energy_eV_per_atom": -2.798, "energy_above_hull_meV_per_atom": 32, "band_gap_eV": 2.95, "gap_is_direct": false, "least_direct_gap_eV": 2.97, "density_g_per_cm3": 3.47, "volume_Å3_per_atom": 11.11, "magnetic_order": "antiferromagnetic", "kind_of_order_is_decided_in_this_method": true, "net_moment_μB_per_formula_unit": 0.0, "dimensions_of_bonding": 3, "is_polar": false, "nearest_neighbours_Å": {"Si–O": 1.59, "Mg–O": 2.02, "Fe–O": 2.06}, "neighbours": {"Mg": "6 O (2 at 2.02, 2 at 2.04 and 2 at 2.35 Å)", "Fe": "6 O (2 at 2.06, 2 at 2.15 and 2 at 2.22 Å) [FeO₆ octahedron, angles 79 to 97°]", "Si": "4 O at 1.59 to 1.67 Å [SiO₄ tetrahedron, angles 99 to 119°]", "O1": "1 Si at 1.59 Å, 1 Mg at 2.02 Å and 1 Fe at 2.06 Å", "O2": "1 Si at 1.62 Å, 1 Mg at 2.04 Å and 2 Fe at 2.15 and 2.22 Å", "O3": "2 Si at 1.65 and 1.67 Å (139° apart) and 1 Mg at 2.35 Å"}, "shortest_distances_of_other_pairs_Å": {"Mg–Si": 2.84, "Mg–Fe": 3.05, "Si–Si": 3.1, "Fe–Fe": 3.18, "Fe–Si": 3.3}, "lowest_mixture_of_other_formulas": [{"formula": "MgSiO3", "space_group": "P2_1/c", "share_of_atoms": 0.5, "formation_energy_eV_per_atom": -3.158, "structure_is_from": "the Materials Project"}, {"formula": "Fe2SiO4", "space_group": "Pnma", "share_of_atoms": 0.35, "formation_energy_eV_per_atom": -2.203, "structure_is_from": "the Materials Project"}, {"formula": "SiO2", "space_group": "P3_221", "share_of_atoms": 0.15, "formation_energy_eV_per_atom": -3.12, "structure_is_from": "the Materials Project"}], "energy_above_that_mixture_meV_per_atom": 20}, "measured": ["Measured on FeMgSi2O6 (hypersthene, Pbca): formation enthalpy -658.6 kcal/mol."], "structure": {"cell": {"a": 10.073, "b": 8.881, "c": 5.358, "beta": 112.02}, "sites": [["Mg", "4e", 0, 0.2385, 0.25], ["Fe", "4e", 0, 0.5969, 0.25], ["Si", "8f", 0.2063, 0.0883, 0.6959], ["O", "8f", 0.1184, 0.2418, 0.6494], ["O", "8f", 0.121, 0.404, 0.1765], ["O", "8f", 0.1523, 0.0288, 0.3779]], "relaxed_in": "r²SCAN+U (U = 2.5 eV on Fe)", "before_relaxation": {"source": "a calculated one from the Alexandria database", "space_group": "C2/c", "cell": {"a": 10.19, "b": 9.005, "c": 5.417, "beta": 112.17}, "sites": [["Mg", "4e", 0, 0.2397, 0.25], ["Fe", "4e", 0, 0.5985, 0.25], ["Si", "8f", 0.2065, 0.0879, 0.6962], ["O", "8f", 0.1179, 0.2404, 0.6478], ["O", "8f", 0.1206, 0.4046, 0.1747], ["O", "8f", 0.1529, 0.0282, 0.379]]}}, "notes_on_the_results": {"notes": ["A learned potential took the relaxation's first steps, and DFT finished it. Its relaxation looked for no distortion of lower symmetry, except any that an order of spins or orbitals brings. A separate calculation of its harmonic phonons, in the same method, gave an imaginary mode. That may mean that the crystal would distort at 0 K, but in a metal or a magnet it can also be only an error of that calculation. These values are for the structure as given.", "Through its 6 O, Mg shares edges with 3 Fe and 2 Si, and corners with 4 Si. Through its 6 O, Fe shares edges with 3 Mg and 2 Fe, and corners with 6 Si. Through its 4 O, Si shares an edge with 1 Mg, and corners with 2 Mg, 3 Fe and 2 Si (Si–O–Si 139°).", "The crystal lies 32 meV per atom above another structure of this formula, one from the Materials Project in space group Pbca. That structure has a formation energy of −2.829 eV per atom and 10.7 Å³ per atom, and is listed with 80 atoms in its primitive cell. On its own mesh of k-points, that structure's gap is 3.5 eV in r²SCAN+U (a full calculation may find another magnetic order, and a gap that differs by about 1 eV). The Materials Project or the COD lists a sample in that space group.", "Occupations of the d shells' natural orbitals, out of 1 for each spin, with U = 2.5 eV on Fe: Fe, majority 1.00 × 3, 0.99 × 2 and minority 0.99, 0.10, 0.09, 0.03 × 2.", "The electrons with a U may settle in several states, and this is the lowest that a search found in this cell."]}, "run_times": {"relaxation_and_ground_state": ["The learned potential PET-OMat, first guess at the structure, which DFT may not use (20 atoms): 10 s on 4 vCPUs (AMD EPYC).", "r²SCAN+U single point, 9 runs (20 atoms): from 7 s (45 k-points, light settings) to 28 s (45 k-points, spin-polarised) on 4 vCPUs (AMD EPYC), summing to 2.8 min.", "r²SCAN+U single point, 15 runs (spin-polarised): from 9 s (40 atoms, 24 k-points, light settings) to 29 s (80 atoms, 12 k-points, light settings) on 16 vCPUs (AMD EPYC), summing to 3.9 min.", "r²SCAN+U search for the lowest filling of the orbitals, 2 runs (spin-polarised, light settings): 27 s (40 atoms, 6 k-points) and 34 s (20 atoms, 12 k-points) on 4 vCPUs (AMD EPYC).", "r²SCAN+U relaxation (20 atoms, 45 k-points, spin-polarised, 6 steps): 13 s on 16 vCPUs (AMD EPYC).", "r²SCAN+U single point with band energies, 2 runs (40 atoms, 112 k-points, spin-polarised): 32 s (bands at 10 k-points) and 46 s (bands at 46 k-points) on 16 vCPUs (AMD EPYC).", "Together these used 1.7 vCPU-hours."]}}